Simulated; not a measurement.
{"formula": "BiCrPaO6", "space_group": "P-31c", "property": "effective masses", "method": {"name": "r²SCAN without spin–orbit coupling or phonons, as the bare bands' conductivity masses, averaged over each edge's carriers at 300 K", "program": "The DFT code and BoltzTraP2 26.3.1"}, "notes": ["A carrier's mass is the harmonic mean over directions.", "The distance to the next band is the least at one k-point, among the states within 0.1 eV of the edge.", "The masses are averaged over magnetic domains.", "The moments are held in their order, which a real crystal may have lost at 300 K. Another order, even of nearly the same energy, can halve or double a heavy mass.", "In reality an actinide's 5f bands are much changed by spin–orbit coupling and by correlation, which are left out, so the figures for any edge that is made of them are only a rough guide.", "Coordinates of k are in the reciprocal axes of the conventional cell.", "The remaining notes are on the crystal's structure and ground state.", "Few compounds of Pa have been made, so a missing competing phase is likelier than usual.", "r²SCAN can choose the wrong magnetic order, or give one to a crystal that really has none."], "caution": "Some of these results are doubtful; see the notes after them.", "structure": {"cell": {"a": 5.447, "c": 9.673}, "sites": [["Bi", "2b", 0, 0, 0], ["Cr", "2c", "1/3", "2/3", 0.25], ["Pa", "2d", "2/3", "1/3", 0.25], ["O", "12i", 0.0336, 0.3766, 0.1397]], "relaxed_in": "r²SCAN", "starting_structure": "a calculated one from the Alexandria database"}, "values": {"electron_mass_mₑ": 9.7, "electron_masses_by_direction_mₑ": {"in the ab plane": 12, "along c": 7.3}, "electron_density_of_states_mass_mₑ": 9.5, "effective_density_of_conduction_states_at_300_K_per_cm3": 7.3e+20, "conduction_bottom_at": "M", "distance_to_the_next_conduction_band_of_its_spin_eV": 1.31, "hole_mass_mₑ": 7.3, "hole_masses_by_direction_mₑ": {"in the ab plane": 7.0, "along c": 8.2}, "hole_density_of_states_mass_mₑ": 8.1, "effective_density_of_valence_states_at_300_K_per_cm3": 5.8e+20, "valence_top_at": "near k = (0.2, 0, 0)", "distance_to_the_next_valence_band_of_its_spin_eV": 0.03}, "ground_state": {"method": "r²SCAN", "program": "dft", "energy_above_hull_meV_per_atom": 151, "magnetic_order": "antiferromagnetic", "kind_of_order_is_decided_in_this_method": false}, "notes_on_the_results": {"notes": ["HSE06 puts the valence top at Γ, so the holes' masses may differ from these.", "The gap of these bands, 0.55 eV, is well under HSE06's, 1.59, but HSE06 can overstate the gaps of such compounds, so either may be the nearer.", "The real crystal may be a metal, without these band edges.", "The remaining notes are on the crystal's structure and ground state.", "The magnetic order is undecided, since the lowest states are too close to rank with confidence.", "The gap depends on the order: in r²SCAN and on the same k-points, another state, with a net moment of 2.0 μB per formula unit, has a gap that is 0.36 eV narrower.", "A distortion to a lower symmetry strains the crystal by up to 1.4% and shifts atoms by up to 0.03 Å, which is averaged out in the structure that is given.", "Without a U, the gap in r²SCAN of a compound with moments on an open d shell can be several times too narrow."], "on_the_method": {"known_error": "We have no test on magnets or on bands as narrow as its electrons' and holes', whose masses depend strongly on the functional, and whose real carriers often hop as small polarons."}}, "run_times": {"this_property": ["r²SCAN single point with band energies, 5 runs (18 atoms, 180 k-points, spin-polarised): from 60 s (bands at 65 k-points) to 2.8 min (bands at 320 k-points) on 16 vCPUs (Intel Xeon), summing to 9.3 min.", "BoltzTraP2, band interpolation and Boltzmann transport (18 atoms, 8 bands, 386 irreducible k-points): 6 s on 4 vCPUs (Intel Xeon).", "Together these used 2.5 vCPU-hours."]}}